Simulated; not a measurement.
{"formula": "CaIr4In2Sn4", "space_group": "I-42m", "property": "Mössbauer parameters", "of": {"nucleus": "193Ir"}, "method": {"name": "r²SCAN", "program": "dft", "known_error": "These runs use's own PAW data, which differ from the ground state's."}, "notes": ["Spin–orbit coupling is left out, which can move the gradients at and beside Ir, In and Sn. In our tests it moved some heavy elements' by next to nothing, and Bi's in Bi₂Se₃ by over half."], "caution": "The crystal's structure or ground state is in some doubt; see the notes after the results.", "values": {"sites": {"Ir": {"isomer_shift_mm_per_s": -0.67, "quadrupole_splitting_mm_per_s": 1.93, "Vzz_1e21_V_per_m2": 11.5, "asymmetry": 0.74, "Vzz_axis": "at 81° to its shortest bond (to Sn)"}}}, "structure": {"cell": {"a": 6.998, "c": 9.658}, "sites": [["Ca", "2a", 0, 0, 0], ["Ir", "8i", 0.17, 0.17, 0.417], ["In", "4c", 0, 0.5, 0], ["Sn", "8i", 0.1766, 0.1766, 0.7029]], "relaxed_in": "r²SCAN", "starting_structure": "a calculated one, made by putting other elements into a structure from the Materials Project or the Crystallography Open Database and relaxing it with the learned potential PET-OMat"}, "ground_state": {"method": "r²SCAN", "program": "dft", "energy_above_hull_meV_per_atom": 0, "magnetic_order": "none"}, "notes_on_the_results": {"notes": ["The parameters are for atoms at rest. Velocities are for the γ ray of 73 keV. The splitting has the sign of eQVzz, for the ground level's tabulated quadrupole moment Q of +751 mb (Stone, IAEA, INDC(NDS)-0833, 2021).", "By Löwdin's projections in the DFT code, Ir's d orbitals hold 8.21 electrons, and dxy + dx²−y² − (dxz + dyz)/2 − dz² is −0.07, with z along the axis of Vzz. These counts move charge from anions to cations, so they compare only between sites with like neighbours, and to about 0.03 electron. A positive imbalance makes Vzz more positive, but uneven p orbitals, which aren't counted, often outweigh it.", "The isomer shift is against Ir metal, from the density at the nucleus by a straight line that is fitted to the measured shifts of 7 sites. So few sites make the known error itself unsure, and five of them are complex ions, which we calculated in salts of our own choice.", "The remaining notes are on the crystal's structure and ground state.", "The ground state's bands, in r²SCAN, touch or overlap only slightly, and that functional can close a real gap."]}, "run_times": {"this_property": ["r²SCAN single point with electric field gradients (11 atoms, 9×9×9 k-mesh): 82 s on 4 vCPUs (Intel Xeon).", "r²SCAN single point with electric field gradients on a coarser k-mesh as a check (11 atoms, 7×7×7 k-mesh): 50 s on 4 vCPUs (Intel Xeon).", "r²SCAN single point (11 atoms, 7×7×7 k-mesh): 40 s on 4 vCPUs (AMD EPYC).", "Together these used 11 vCPU-minutes."]}}